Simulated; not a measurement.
{"material": "amorphous Hf₂In₂O₇ on GaN", "family": "amorphous insulators on GaN and silicon carbide", "design": {"channel": "GaN", "host": "In", "guest": "Hf", "share": 0.5, "nitrogen": 0}, "what": "one cell of amorphous Hf₂In₂O₇", "formula": "Hf20In20O70", "method": "Quenched from the melt with the learned potential PET-MAD, which also gave the vibrations, and relaxed with its cell in r²SCAN (our DFT code). The gap with vibrations is from one snapshot, so its difference from the gap at rest is noisy. A gap is at Γ. It passes over one filled level for every 20 anions, and up to as many empty ones that are spread over fewer than ten atoms. The optical permittivity is from r²SCAN in VASP.", "check_against_measurements": {"summary": "Barriers for holes were compared with 18 photoemission values from three groups, mostly of simple oxides on GaN. A change of insulator within one group's values was 0.63 eV off, against 1.03 eV for predicting no change, but among the metal oxides alone it was hardly better than predicting no change. Barriers for electrons failed the same check (1.6 eV off, no better than no change), and oxynitrides, the interface's own dipole and the other properties are unchecked.", "properties": {"barrier for holes": {"bar": "missed, with an error in a change of 0.63 eV, where 0.5 was allowed and predicting no change gives 1.03", "least_change_taken_as_resolved": "0.65 eV"}}, "failed": {"barrier for electrons": "an error in a change of 1.63 eV, against a bar of 0.50 and 1.60 for predicting no change"}}, "known_limit": "Against 12 measured cases on GaN and SiC, ten of this method's conduction edges were within about 0.8 eV, as often high as low. MgO's was about 3 eV too low, and that of an oxide of Al and Ti 1.5 eV too high. So a change in the barrier for electrons between insulators was no better than predicting none.", "caveats": ["By our own rule, a cell is partly crystallised if its cations' strongest Bragg peak is over half a perfect crystal's. Glassy ones have 0.15 to 0.4 of it, and some lie between.", "The hybrid's gaps of these glasses can miss those of real films by about 2 eV either way. Silica's is 9.9 eV against a measured 8.9 (Afanas'ev and Stesmans, 2000), and MgO's barriers on GaN are 2.3 eV for holes and 0.1 for electrons, against a measured 1.2 and 2.8 (Supardan and colleagues, 2019)."], "quench_ps": 14.7, "partly_crystallised": false, "density_g_cm3": 8.107, "optical_permittivity_zz": 4.267, "gap_ev": {"r2scan": 2.799, "hse06": 3.81, "dielectric_dependent_pbe0": 4.403, "dielectric_dependent_pbe0_with_vibrations": 4.202}, "cations": {"Hf": {"anions_around": 6.6, "median_bond_angstrom": 2.108}, "In": {"anions_around": 5.4, "median_bond_angstrom": 2.158}}, "largest_force_left_ev_angstrom": 0.037, "structure_from_learned_potential": {"lattice_angstrom": [[11.272, 0.0, 0.0], [0.0, 11.272, 0.0], [0.0, 0.0, 11.272]], "sites_fractional": [["O", 0.4563, 0.3023, 0.5002], ["O", 0.3625, 0.4574, 0.2745], ["O", 0.5956, 0.5068, 0.1835], ["O", 0.6524, 0.1364, 0.6423], ["O", 0.874, 0.7363, 0.3837], ["Hf", 0.9137, 0.0477, 0.8823], ["O", 0.4193, 0.6655, 0.1386], ["O", 0.9629, 0.5656, 0.8909], ["O", 0.9022, 0.6629, 0.112], ["In", 0.8116, 0.5057, 0.7879], ["O", 0.3213, 0.8705, 0.1343], ["Hf", 0.9836, 0.7523, 0.902], ["O", 0.8269, 0.7528, 0.8091], ["O", 0.8793, 0.0577, 0.4535], ["Hf", 0.6607, 0.3641, 0.2882], ["O", 0.8542, 0.067, 0.7142], ["Hf", 0.5453, 0.1209, 0.1205], ["In", 0.8245, 0.2029, 0.5726], ["Hf", 0.2731, 0.7444, 0.4768], ["In", 0.009, 0.4436, 0.5396], ["Hf", 0.6084, 0.3988, 0.5733], ["O", 0.5279, 0.3247, 0.74], ["O", 0.7178, 0.2999, 0.4493], ["Hf", 0.3176, 0.9987, 0.9998], ["O", 0.8971, 0.8984, 0.9922], ["O", 0.2081, 0.3612, 0.9331], ["O", 0.0012, 0.2544, 0.5623], ["O", 0.8736, 0.919, 0.2491], ["O", 0.1658, 0.0375, 0.1059], ["O", 0.2438, 0.6205, 0.9833], ["O", 0.2804, 0.6683, 0.3151], ["Hf", 0.0114, 0.9368, 0.1283], ["O", 0.2179, 0.5748, 0.5205], ["O", 0.7429, 0.3741, 0.9337], ["O", 0.4553, 0.7035, 0.464], ["O", 0.7649, 0.131, 0.9368], ["In", 0.9591, 0.4993, 0.1721], ["In", 0.3117, 0.697, 0.83], ["In", 0.756, 0.0522, 0.3111], ["O", 0.0858, 0.0336, 0.3443], ["In", 0.532, 0.666, 0.6337], ["O", 0.2746, 0.1579, 0.9406], ["O", 0.3034, 0.2689, 0.6989], ["O", 0.0259, 0.9186, 0.8111], ["O", 0.0349, 0.1796, 0.8724], ["In", 0.1229, 0.2235, 0.7245], ["O", 0.6651, 0.5929, 0.8774], ["Hf", 0.7333, 0.9611, 0.6225], ["In", 0.2916, 0.4524, 0.0837], ["O", 0.5791, 0.973, 0.2437], ["O", 0.662, 0.9945, 0.4561], ["O", 0.3007, 0.1185, 0.3969], ["O", 0.531, 0.214, 0.9704], ["In", 0.5114, 0.8294, 0.1329], ["Hf", 0.1243, 0.2215, 0.0416], ["O", 0.9188, 0.5655, 0.6362], ["In", 0.1883, 0.4978, 0.3445], ["In", 0.8123, 0.6871, 0.5514], ["Hf", 0.4566, 0.9279, 0.7494], ["O", 0.1445, 0.5468, 0.1682], ["O", 0.2917, 0.9028, 0.8451], ["O", 0.3211, 0.7982, 0.6511], ["In", 0.13, 0.5085, 0.8465], ["In", 0.6045, 0.4767, 0.005], ["O", 0.7171, 0.1768, 0.1875], ["In", 0.3581, 0.275, 0.3223], ["O", 0.6854, 0.5613, 0.6274], ["O", 0.6044, 0.7463, 0.2958], ["O", 0.4719, 0.967, 0.5788], ["In", 0.8351, 0.2612, 0.0612], ["Hf", 0.9705, 0.8946, 0.4203], ["O", 0.1242, 0.7205, 0.7843], ["O", 0.5927, 0.4864, 0.404], ["Hf", 0.4796, 0.5971, 0.2987], ["O", 0.1021, 0.8064, 0.0328], ["O", 0.0058, 0.4797, 0.3617], ["O", 0.2987, 0.5276, 0.7614], ["Hf", 0.6739, 0.7704, 0.8848], ["Hf", 0.3919, 0.2797, 0.8662], ["In", 0.1321, 0.1611, 0.4667], ["Hf", 0.3009, 0.4311, 0.6091], ["Hf", 0.2217, 0.7174, 0.1438], ["Hf", 0.2541, 0.9907, 0.2731], ["O", 0.1196, 0.8379, 0.5218], ["O", 0.4955, 0.7457, 0.8058], ["O", 0.4949, 0.9658, 0.997], ["O", 0.6738, 0.783, 0.0587], ["Hf", 0.1542, 0.8892, 0.6969], ["O", 0.4392, 0.0978, 0.7835], ["O", 0.2122, 0.342, 0.4576], ["In", 0.7814, 0.7451, 0.2169], ["O", 0.8057, 0.3959, 0.1974], ["O", 0.9993, 0.3486, 0.0669], ["O", 0.3561, 0.8868, 0.3787], ["O", 0.2256, 0.2915, 0.174], ["Hf", 0.5362, 0.8748, 0.4189], ["O", 0.1181, 0.8401, 0.2572], ["O", 0.3769, 0.0874, 0.1649], ["O", 0.1582, 0.0612, 0.6343], ["O", 0.5207, 0.2624, 0.2357], ["In", 0.4616, 0.1566, 0.6057], ["O", 0.7657, 0.3468, 0.6863], ["O", 0.1162, 0.4087, 0.6879], ["In", 0.6692, 0.2295, 0.8171], ["O", 0.9638, 0.1091, 0.0724], ["O", 0.4336, 0.4259, 0.9699], ["O", 0.6395, 0.9185, 0.7749], ["O", 0.6476, 0.7967, 0.5614], ["O", 0.4595, 0.5055, 0.5999], ["O", 0.881, 0.8627, 0.5774]]}, "structure_after_r2scan": {"lattice_angstrom": [[11.352, -0.176, -0.201], [-0.176, 11.473, 0.07], [-0.201, 0.07, 10.992]], "sites_fractional": [["O", 0.4926, 0.2788, 0.4702], ["O", 0.3616, 0.4594, 0.2652], ["O", 0.5946, 0.522, 0.1807], ["O", 0.6535, 0.1346, 0.6235], ["O", 0.8648, 0.7382, 0.397], ["Hf", 0.9142, 0.0447, 0.8887], ["O", 0.419, 0.6744, 0.1348], ["O", 0.9589, 0.5629, 0.9078], ["O", 0.9058, 0.676, 0.1113], ["In", 0.8075, 0.5007, 0.7922], ["O", 0.3296, 0.8758, 0.1412], ["Hf", 0.9796, 0.7521, 0.9122], ["O", 0.8236, 0.7433, 0.8075], ["O", 0.8822, 0.0647, 0.4444], ["Hf", 0.6645, 0.3762, 0.2834], ["O", 0.847, 0.0705, 0.7166], ["Hf", 0.5507, 0.1344, 0.1193], ["In", 0.8295, 0.2011, 0.5634], ["Hf", 0.2587, 0.7461, 0.4766], ["In", 0.9885, 0.4484, 0.5344], ["Hf", 0.613, 0.3886, 0.5686], ["O", 0.5397, 0.3197, 0.7335], ["O", 0.7394, 0.323, 0.4461], ["Hf", 0.308, 0.0035, 0.0034], ["O", 0.8982, 0.8952, 0.9984], ["O", 0.1847, 0.3676, 0.9367], ["O", 0.0059, 0.2582, 0.552], ["O", 0.8798, 0.9124, 0.2525], ["O", 0.1715, 0.0393, 0.114], ["O", 0.2444, 0.6233, 0.9809], ["O", 0.2892, 0.6633, 0.3166], ["Hf", 0.0195, 0.9339, 0.138], ["O", 0.2006, 0.5776, 0.5137], ["O", 0.7392, 0.3762, 0.9309], ["O", 0.4451, 0.6894, 0.4853], ["O", 0.7728, 0.1347, 0.9411], ["In", 0.959, 0.507, 0.153], ["In", 0.3017, 0.7111, 0.8272], ["In", 0.7581, 0.0428, 0.2993], ["O", 0.0937, 0.0291, 0.346], ["In", 0.5267, 0.6359, 0.6575], ["O", 0.2826, 0.1653, 0.9447], ["O", 0.2948, 0.2855, 0.699], ["O", 0.0194, 0.9187, 0.8142], ["O", 0.0388, 0.1728, 0.8731], ["In", 0.1177, 0.2325, 0.7236], ["O", 0.65, 0.5892, 0.8661], ["Hf", 0.7194, 0.9635, 0.6297], ["In", 0.2915, 0.4525, 0.0744], ["O", 0.6119, 0.9832, 0.1915], ["O", 0.6665, 0.967, 0.4434], ["O", 0.3141, 0.1165, 0.4141], ["O", 0.5429, 0.2021, 0.9541], ["In", 0.5156, 0.8359, 0.1277], ["Hf", 0.1219, 0.2227, 0.0455], ["O", 0.9165, 0.5663, 0.6435], ["In", 0.1863, 0.4887, 0.3379], ["In", 0.8088, 0.6935, 0.5746], ["Hf", 0.4606, 0.9341, 0.7761], ["O", 0.1444, 0.5486, 0.1618], ["O", 0.2817, 0.9113, 0.8451], ["O", 0.3053, 0.8075, 0.65], ["In", 0.1219, 0.5187, 0.8443], ["In", 0.6028, 0.4729, 0.0027], ["O", 0.7201, 0.1936, 0.2015], ["In", 0.3673, 0.2767, 0.3181], ["O", 0.6835, 0.5492, 0.6305], ["O", 0.5953, 0.7541, 0.302], ["O", 0.5007, 0.9534, 0.5965], ["In", 0.8328, 0.2643, 0.066], ["Hf", 0.9598, 0.8989, 0.4327], ["O", 0.1121, 0.723, 0.7891], ["O", 0.5905, 0.4885, 0.4022], ["Hf", 0.4772, 0.5971, 0.3001], ["O", 0.1087, 0.812, 0.0368], ["O", 0.0036, 0.474, 0.3521], ["O", 0.2955, 0.5461, 0.7571], ["Hf", 0.6728, 0.7637, 0.8832], ["Hf", 0.4045, 0.2696, 0.8514], ["In", 0.1358, 0.1657, 0.462], ["Hf", 0.284, 0.4445, 0.6122], ["Hf", 0.2325, 0.7176, 0.1448], ["Hf", 0.2641, 0.9881, 0.2832], ["O", 0.1076, 0.8361, 0.5247], ["O", 0.4898, 0.7477, 0.8088], ["O", 0.4784, 0.9606, 0.9712], ["O", 0.6718, 0.7728, 0.0595], ["Hf", 0.1457, 0.8979, 0.6992], ["O", 0.4282, 0.1027, 0.7568], ["O", 0.2264, 0.3397, 0.452], ["In", 0.7806, 0.7421, 0.221], ["O", 0.7969, 0.4166, 0.1779], ["O", 0.9981, 0.3389, 0.0841], ["O", 0.3629, 0.8832, 0.3941], ["O", 0.2291, 0.2863, 0.1801], ["Hf", 0.5345, 0.8468, 0.4485], ["O", 0.1389, 0.838, 0.2663], ["O", 0.3895, 0.0855, 0.1732], ["O", 0.1488, 0.0667, 0.6351], ["O", 0.5229, 0.2816, 0.2141], ["In", 0.4599, 0.1342, 0.5717], ["O", 0.779, 0.3394, 0.6853], ["O", 0.1041, 0.4162, 0.6869], ["In", 0.6802, 0.2246, 0.8088], ["O", 0.9694, 0.1014, 0.0776], ["O", 0.432, 0.4108, 0.9649], ["O", 0.6451, 0.924, 0.796], ["O", 0.6454, 0.7822, 0.592], ["O", 0.4525, 0.4795, 0.5936], ["O", 0.8707, 0.8739, 0.5862]]}, "run_times": ["r²SCAN and HSE06 on the channel's crystal in our DFT code (4 atoms): 11 s on 16 vCPUs (Intel Xeon).", "melt, quench and vibrations of the glass with PET-MAD, 6 runs (110 atoms): 1,872 to 2,342 s each on 4 vCPUs (AMD EPYC).", "r²SCAN relaxation of the glass in our DFT code, 6 runs (110 atoms): 226 to 699 s each on 16 vCPUs (Intel Xeon).", "levels of the glass in our DFT code, once with HSE06 and twice with dielectric-dependent PBE0, 6 runs (110 atoms): 588 to 1,916 s each on 16 vCPUs (AMD EPYC, Intel Xeon).", "melt and quench of the insulator on the channel with PET-MAD, 10 runs (287 atoms): 1,020 to 1,874 s each on 16 vCPUs (AMD EPYC, Intel Xeon).", "r²SCAN relaxation of the stack in our DFT code, 10 runs (377 atoms): 454 to 1,909 s each on 16 vCPUs (Intel Xeon)."]}